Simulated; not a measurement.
{"formula": "Sr2Ag3Ga5", "space_group": "P-4m2", "property": "optical response and colour of a metal", "method": {"name": "r²SCAN", "program": "dft", "known_error": "In our tests on 21 metals, its reflectance near 633 nm missed the measured one by 4 percentage points in the median, but by 19 to 28 in copper, TiN and AuAl₂, and in an earlier test by 38 in VN."}, "notes": ["The spectrum is that of independent particles, without local fields or spin–orbit coupling. The free electrons' damping isn't calculated, but taken as 0.1 eV. The transitions between bands are smeared by 0.1 eV, and their lifetimes, which would smooth peaks and dips, are left out.", "A reflectance is a flat surface's at normal incidence, and the colour is that of its mirror reflection in daylight. They and ε are means over polarisations. The film is free-standing and has that mean ε, and the sunlight is AM1.5G. The sphere is far smaller than the wavelength, and a value for a range is a mean over photon energy. The dip is the lowest clear local minimum from 390 to 750 nm, and its place is only rough.", "r²SCAN puts the filled d bands of Ag too high, so any transitions from them begin too low, in a true metal by some tenths of an eV.", "The lowest plasmon is taken as the first energy at which ε₁ rises through zero with an ε₂ under 2, or under 5 if that zero is sharp. The strongest peak of energy loss can lie far higher. Over 8 eV ε₁ often grazes zero, so the plasmon can be many eV wide, and another zero could have counted. Its energy hasn't been tested against measurement."], "structure": {"cell": {"a": 4.422, "c": 11.167}, "sites": [["Sr", "2g", 0, 0.5, 0.2573], ["Ag", "1a", 0, 0, 0], ["Ag", "2g", 0, 0.5, 0.8587], ["Ga", "1b", 0.5, 0.5, 0], ["Ga", "1c", 0.5, 0.5, 0.5], ["Ga", "1d", 0, 0, 0.5], ["Ga", "2g", 0, 0.5, 0.6282]], "relaxed_in": "r²SCAN", "starting_structure": "a calculated one from the Alexandria database"}, "values": {"unscreened_plasma_energy_of_free_electrons_eV": 5.31, "least_unscreened_plasma_energy_over_polarisations_eV": 3.35, "polarisation_of_plasmon_and_onset": "across c", "lowest_plasmon_eV": 11.32, "interband_onset_eV": null, "reflectance_percent": {"450 nm": 57, "550 nm": 61, "633 nm": 62, "650 nm": 63}, "permittivity_at_633_nm": {"ε1": -8.6, "ε2": 17}, "dip_in_reflectance": {"wavelength_nm": 480, "reflectance_percent": 56}, "interband_ε2": {"0.5 eV": 59, "0.75 eV": 34, "1 eV": 36, "1.25 eV": 22, "1.5 eV": 27, "2 eV": 16, "3 eV": 12, "5 eV": 5.3}, "plasmonic_quality_−ε1/ε2_at_633_nm": 0.51, "colour_CIELAB": {"L*": 82, "a*": 1, "b*": 3, "C*": 3}, "sunlight_absorbed_by_an_opaque_piece_percent": 33, "daylight_through_a_10_nm_film_percent": 27, "width_of_hyperbolic_range_eV": 0.0, "absorption_of_a_small_sphere_in_water_um2_per_um3": {"400 to 700 nm": 17, "700 to 1350 nm": 4.7}, "mean_interband_ε2_from_800_to_2500_nm": 33}, "ground_state": {"method": "r²SCAN", "program": "dft", "energy_above_hull_meV_per_atom": 50, "magnetic_order": "none"}, "notes_on_the_results": {"notes": ["The free electrons' plasma energy is 5.31 eV (6.1 across c and 3.4 along c). The plasmon is given for light polarised across c, where the crystal conducts best. With the transitions between bands, the lowest plasmon lies at 11.32 eV, where that polarisation's ε₁ rises through zero and ε₂, with the free electrons' part, is 0.72.", "For light polarised across c, the ε₂ of the transitions between bands is already over 1 at 0.3 eV, the lowest energy that is looked at, so no onset is given. A clear window, in which it stays under 1 just above the plasmon, is looked for only where the plasmon lies under 5 eV.", "At 633 nm, by axis, ε is −11 + 18i across c and −3.6 + 15i along c. Depending on the polarisation, it reflects 66% across c and 54% along c, a contrast of 12 points.", "The absorption of a small sphere of it in water has no strong, clear peak between 0.5 and 5 eV, but rises to 108 μm² per μm³ by 5 eV. The sphere's plasmon needs ε₁ near −3.5 and a small ε₂.", "From 2.48 eV to 2.66 eV, ε₁ is negative for one polarisation and positive for another, and that is the widest of several such stretches. But to count as hyperbolic it has to be larger in size than ε₂ in both, and no such range is 0.05 eV wide. Within that stretch it comes nearest at 2.56 eV, where ε is −7.4 + 12i across c and 0.67 + 14i along c.", "The remaining notes are on the crystal's structure and ground state.", "Another structure of this formula, one from Alexandria in space group Ibam, lies 24 meV per atom below the crystal."]}, "run_times": {"this_property": ["r²SCAN single point with independent-particle optics (10 atoms, 294 k-points, 147-point k-mesh for the optics, 145 bands, k·p interpolation between the k-points): 79 s on 4 vCPUs (AMD EPYC)."]}}